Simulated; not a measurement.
{"material": "amorphous SiO₂/largely crystalline HfO₂ with an oxide layer of 75% Ba and 25% Y", "family": "dipole layers between amorphous silica and largely crystalline hafnia", "design": {"dopant": "Ba", "codopant": "Y", "share": 25}, "added_cations_1e14_per_cm2": {"Ba": 5.44, "Y": 1.81}, "method": "Learned potentials made this structure. NEP89 quenched the two films, and PET-MAD relaxed them, and then, with every mass set to 25 u, melted the middle of the stack at 5000 K, held it at 3200 K for 4.5 ps, cooled it to 1400 K in 9 ps and then to 100 K, and relaxed it. r²SCAN at 500 eV (PAW, Γ point, dipole correction) then relaxed it for up to 12 steps, towards 0.12 eV/Å. Atoms tagged 0 stayed where the potentials put them, and those tagged 2 moved as one body. The undoped stacks' and crystalline oxides' values were calculated beforehand in the DFT code, with the same PAW files. A threshold shift is the vacuum step of a blank, which is the same stack with a layer of HfO₂, less this stack's.", "check_against_measurements": "This method missed its check: for six elements, differences between mean shifts were 0.32 V off, where 0.25 was allowed and predicting no change gives 0.44. That supports a large change's direction, and not its size. The other quantities are unchecked. No measured shift was compared for Ba. Measured with Y alone, in other stacks: −0.14 V for 0.1 nm of its oxide, and −0.22 V for 0.7 nm (Zheng et al., IEEE Transactions on Electron Devices, 2022).", "limits": "There is no silicon channel, gate metal or fixed charge, and the layer was put at the interface by hand. The potentials have no explicit long-range electrostatics. PET-MAD's energies favour large dipoles more than r²SCAN's do, so it probably exaggerates differences between layers. The slab's free faces can set its gap. The melt's height is fixed by an assumed volume for each oxide, which the added thickness mostly repeats.", "note": "This is one small glass. Its step scatters from glass to glass by 0.6 to 1.2 V, depending on the layer, so only the mean of many is a prediction. A state's shares are as the DFT code divides it among the atoms, and another division would give other shares.", "zero_of_the_shifts": "The blank only adds HfO₂ to HfO₂, which should shift nothing, yet its vacuum step lies 0.26 ± 0.05 V from that of the stack with no layer, for an unknown cause. So the zero of these shifts is unsure by about that much, and those from the blank were mostly more negative than the measured ones.", "threshold_shift_of_all_cells_V": {"mean": -1.22, "standard_error": 0.086, "cells": 128, "mean_from_the_stack_with_no_layer": -0.955}, "r2SCAN": {"vacuum_step_hafnia_less_silica_eV": 0.456, "slab_gap_eV": 3.601, "highest_filled_state_shares": {"O": 0.93, "Si": 0.02, "Hf": 0.01, "Ba": 0.03, "Y": 0.01}, "lowest_empty_state_shares": {"O": 0.64, "Si": 0.29, "Hf": 0.0, "Ba": 0.07, "Y": 0.0}, "threshold_shift_V": -2.277, "largest_force_left_eV_per_angstrom": 0.095, "dopants": {"Ba": {"effective_coordination_number": 5.44, "oxygen_bond_angstrom": 2.692, "share_of_its_oxygens_on_Si": 0.68, "share_of_its_oxygens_on_Hf": 0.44}, "Y": {"effective_coordination_number": 6.35, "oxygen_bond_angstrom": 2.295, "share_of_its_oxygens_on_Si": 0.25, "share_of_its_oxygens_on_Hf": 0.83}}, "Si_O_Si_bridges": 41, "oxygens_on_one_Si": 14, "O_O_bonds": 0}, "structure_from_the_learned_potentials": {"cell_angstrom": [10.5, 10.5, 29.0], "elements": "O O Si O O O O O O Si Si Si Si O O Si O Si O O O Si Si O O Si O O Si O O O O Si O Si Si O O Si O O O O O O O O Si O O O Si O O O O Si Si Si Si O Si Si O O O O O Si O O Hf O O Hf O Hf Hf O O O Hf Hf O O Hf O Hf O Hf O O O Hf O Hf O O O O O Hf O O O O O O O O O O O O O O O O Hf O O Hf Hf O O O Hf O O Hf Hf O O O Hf O O Hf Hf O Hf Hf Hf O Ba O O O O Ba Ba O Y Ba O Ba O O Ba Y", "tags": "11001001010010001110111011101010100111100110100101100101011000010011101021212121212121112222221211111221222211121111211111121122221122221221212211111111111111111", "positions_angstrom": [[6.2, 3.731, 12.735], [4.464, 8.67, 9.607], [0.344, 5.976, 5.928], [9.718, 9.804, 5.117], [5.711, 5.383, 9.766], [4.152, 6.838, 7.615], [7.251, 0.693, 5.001], [9.568, 2.342, 9.748], [0.529, 8.757, 7.235], [7.118, 10.359, 11.029], [0.458, 9.596, 8.608], [3.5, 6.407, 6.188], [5.1, 1.762, 15.706], [6.832, 5.11, 6.478], [0.654, 3.058, 7.66], [5.507, 4.121, 6.347], [6.973, 10.464, 9.44], [8.81, 8.281, 10.355], [8.146, 5.417, 8.952], [6.113, 8.684, 7.621], [1.72, 2.471, 9.899], [5.49, 3.788, 9.443], [7.139, 6.087, 10.083], [4.323, 5.068, 5.731], [2.076, 6.904, 11.224], [1.745, 8.463, 11.389], [5.002, 1.31, 14.168], [5.189, 3.599, 7.855], [0.48, 2.08, 8.955], [5.562, 2.706, 5.475], [4.92, 2.884, 18.35], [8.28, 10.356, 7.204], [7.788, 1.266, 11.51], [6.818, 10.139, 7.888], [4.544, 0.043, 5.085], [3.132, 2.096, 10.711], [1.291, 4.507, 16.744], [3.764, 0.72, 10.096], [9.484, 9.239, 9.244], [5.759, 1.071, 5.638], [3.595, 9.379, 7.235], [5.642, 10.062, 11.592], [4.187, 3.292, 10.265], [9.48, 6.137, 6.858], [2.81, 2.104, 12.251], [8.721, 3.647, 7.208], [3.735, 7.748, 5.226], [1.448, 9.117, 9.818], [0.486, 8.895, 5.601], [8.674, 3.66, 11.827], [7.373, 7.657, 9.795], [1.92, 6.02, 6.406], [4.563, 8.34, 8.039], [7.431, 5.888, 11.669], [1.916, 9.595, 5.156], [6.905, 3.029, 9.807], [0.292, 7.362, 5.032], [4.26, 9.814, 10.736], [8.223, 2.611, 10.665], [8.717, 0.44, 5.733], [3.476, 9.358, 5.607], [0.119, 4.393, 5.449], [10.071, 3.192, 6.444], [7.517, 4.588, 12.694], [9.642, 1.796, 5.731], [0.574, 0.648, 8.231], [3.181, 9.268, 11.785], [8.065, 5.028, 14.153], [6.259, 0.764, 16.365], [8.234, 5.179, 7.345], [8.2, 9.264, 11.554], [5.866, 0.78, 7.234], [6.634, 5.883, 22.472], [1.817, 3.372, 17.84], [4.885, 6.997, 22.181], [3.224, 1.807, 18.43], [6.632, 4.51, 23.944], [4.99, 4.293, 19.799], [1.386, 3.22, 23.572], [5.226, 8.012, 18.974], [3.136, 4.51, 23.943], [6.65, 0.096, 20.276], [8.385, 8.47, 23.568], [10.133, 2.202, 17.653], [1.387, 9.725, 21.986], [2.711, 8.65, 19.38], [8.428, 4.228, 19.769], [10.247, 5.731, 20.278], [3.133, 5.883, 22.47], [3.134, 9.76, 23.944], [10.135, 0.637, 22.468], [10.134, 4.513, 23.945], [3.135, 2.07, 23.999], [6.635, 7.319, 23.997], [1.319, 10.019, 19.78], [1.386, 4.474, 21.988], [6.807, 6.963, 18.652], [3.169, 5.63, 20.223], [10.199, 3.221, 19.525], [9.994, 0.839, 16.031], [4.398, 8.865, 15.656], [8.383, 4.475, 21.99], [8.385, 3.219, 23.572], [8.436, 7.725, 19.701], [10.135, 2.071, 23.996], [3.134, 7.319, 23.995], [4.885, 1.748, 22.182], [10.135, 7.322, 23.996], [4.645, 0.279, 18.395], [0.813, 8.896, 12.621], [6.686, 5.708, 20.351], [8.383, 9.724, 21.984], [9.863, 7.729, 16.562], [1.292, 0.896, 18.312], [6.611, 7.047, 16.507], [3.047, 0.543, 20.36], [8.384, 6.999, 22.181], [3.084, 3.132, 20.023], [8.805, 0.643, 18.31], [6.233, 9.054, 16.196], [8.176, 3.122, 17.777], [5.579, 5.346, 18.119], [9.234, 9.658, 16.804], [6.634, 0.634, 22.472], [10.068, 0.308, 20.483], [6.778, 3.148, 20.097], [10.134, 9.763, 23.938], [1.386, 8.47, 23.568], [4.884, 9.721, 21.987], [1.386, 1.751, 22.181], [8.469, 9.73, 19.852], [10.007, 6.951, 18.499], [4.886, 4.472, 21.986], [6.635, 2.069, 23.998], [6.635, 9.76, 23.943], [4.885, 8.467, 23.571], [8.464, 5.639, 18.166], [8.384, 1.75, 22.181], [3.134, 0.634, 22.472], [1.543, 4.432, 19.827], [1.384, 6.999, 22.18], [4.49, 9.557, 19.891], [10.134, 5.885, 22.472], [4.886, 3.218, 23.57], [7.964, 9.427, 15.164], [9.42, 7.533, 13.705], [2.321, 5.047, 15.676], [5.854, 3.239, 15.69], [10.37, 8.969, 18.703], [7.451, 9.15, 17.887], [3.472, 6.985, 17.313], [0.793, 5.457, 9.953], [10.383, 3.819, 16.331], [6.636, 1.54, 18.508], [7.796, 1.58, 14.247], [3.592, 1.726, 16.319], [2.801, 10.428, 14.206], [1.092, 5.691, 17.98], [9.734, 7.14, 10.922], [3.892, 3.882, 13.694], [7.213, 4.774, 16.386]]}, "structure_after_r2SCAN": {"cell_angstrom": [10.5, 10.5, 29.0], "elements": "O O Si O O O O O O Si Si Si Si O O Si O Si O O O Si Si O O Si O O Si O O O O Si O Si Si O O Si O O O O O O O O Si O O O Si O O O O Si Si Si Si O Si Si O O O O O Si O O Hf O O Hf O Hf Hf O O O Hf Hf O O Hf O Hf O Hf O O O Hf O Hf O O O O O Hf O O O O O O O O O O O O O O O O Hf O O Hf Hf O O O Hf O O Hf Hf O O O Hf O O Hf Hf O Hf Hf Hf O Ba O O O O Ba Ba O Y Ba O Ba O O Ba Y", "tags": "11001001010010001110111011101010100111100110100101100101011000010011101021212121212121112222221211111221222211121111211111121122221122221221212211111111111111111", "positions_angstrom": [[6.304, 3.796, 12.461], [4.46, 8.666, 9.602], [0.344, 5.976, 5.928], [9.718, 9.804, 5.117], [5.717, 5.407, 9.732], [4.152, 6.838, 7.615], [7.251, 0.693, 5.001], [9.562, 2.313, 9.689], [0.529, 8.757, 7.235], [7.108, 10.407, 11.026], [0.458, 9.596, 8.608], [3.5, 6.407, 6.188], [5.326, 1.915, 15.366], [6.832, 5.11, 6.478], [0.654, 3.058, 7.66], [5.507, 4.121, 6.347], [6.964, 10.499, 9.43], [8.794, 8.324, 10.321], [8.152, 5.433, 8.939], [6.113, 8.684, 7.621], [1.73, 2.468, 9.875], [5.504, 3.803, 9.439], [7.134, 6.147, 10.027], [4.323, 5.068, 5.731], [2.02, 6.92, 11.259], [1.728, 8.492, 11.368], [5.152, 1.429, 13.858], [5.189, 3.599, 7.855], [0.49, 2.073, 8.944], [5.562, 2.706, 5.475], [5.2, 3.107, 18.04], [8.28, 10.356, 7.204], [7.801, 1.319, 11.472], [6.818, 10.139, 7.888], [4.544, 0.043, 5.085], [3.14, 2.099, 10.685], [1.554, 4.689, 16.436], [3.761, 0.719, 10.071], [9.481, 9.292, 9.232], [5.759, 1.071, 5.638], [3.595, 9.379, 7.235], [5.635, 10.075, 11.569], [4.206, 3.296, 10.26], [9.48, 6.137, 6.858], [2.789, 2.131, 12.215], [8.721, 3.647, 7.208], [3.735, 7.748, 5.226], [1.47, 9.106, 9.779], [0.486, 8.895, 5.601], [8.766, 3.756, 11.65], [7.376, 7.705, 9.71], [1.92, 6.02, 6.406], [4.563, 8.34, 8.039], [7.467, 6.002, 11.6], [1.916, 9.595, 5.156], [6.926, 3.037, 9.712], [0.292, 7.362, 5.032], [4.257, 9.817, 10.727], [8.226, 2.635, 10.59], [8.717, 0.44, 5.733], [3.476, 9.358, 5.607], [0.119, 4.393, 5.449], [10.071, 3.192, 6.444], [7.604, 4.658, 12.537], [9.642, 1.796, 5.731], [0.574, 0.648, 8.231], [3.182, 9.259, 11.767], [8.203, 5.045, 13.976], [6.509, 0.962, 16.042], [8.234, 5.179, 7.345], [8.18, 9.292, 11.517], [5.866, 0.78, 7.234], [6.927, 6.097, 22.13], [2.1, 3.58, 17.54], [5.178, 7.21, 21.839], [3.515, 2.014, 18.126], [6.926, 4.724, 23.602], [5.254, 4.51, 19.476], [1.679, 3.433, 23.23], [5.529, 8.305, 18.483], [3.429, 4.724, 23.601], [6.939, 0.304, 19.934], [8.678, 8.683, 23.226], [10.432, 2.391, 17.368], [1.68, 9.938, 21.643], [3.005, 8.859, 19.054], [8.703, 4.446, 19.45], [10.536, 5.954, 19.943], [3.427, 6.097, 22.128], [3.427, 9.974, 23.602], [10.428, 0.85, 22.126], [10.428, 4.726, 23.603], [3.428, 2.283, 23.657], [6.928, 7.533, 23.655], [1.608, 10.223, 19.461], [1.679, 4.688, 21.646], [7.095, 7.185, 18.311], [3.459, 5.849, 19.856], [10.474, 3.442, 19.201], [10.332, 1.014, 15.721], [4.627, 9.059, 15.426], [8.676, 4.688, 21.647], [8.678, 3.433, 23.23], [8.71, 7.931, 19.379], [10.428, 2.285, 23.654], [3.427, 7.533, 23.653], [5.178, 1.962, 21.84], [10.428, 7.536, 23.654], [4.947, 0.496, 18.065], [0.772, 9.022, 12.529], [6.96, 5.936, 20.001], [8.676, 9.938, 21.642], [10.173, 7.932, 16.245], [1.584, 1.099, 17.988], [6.924, 7.256, 16.154], [3.343, 0.751, 20.012], [8.677, 7.212, 21.838], [3.361, 3.342, 19.722], [9.09, 0.86, 17.972], [6.465, 9.27, 15.955], [8.444, 3.32, 17.426], [5.83, 5.575, 17.788], [9.53, 9.849, 16.5], [6.927, 0.847, 22.13], [10.362, 0.536, 20.138], [7.067, 3.371, 19.766], [10.427, 9.976, 23.596], [1.679, 8.683, 23.226], [5.177, 9.935, 21.645], [1.679, 1.965, 21.839], [8.762, 9.94, 19.529], [10.278, 7.148, 18.196], [5.179, 4.686, 21.644], [6.929, 2.283, 23.656], [6.928, 9.974, 23.601], [5.178, 8.681, 23.228], [8.736, 5.849, 17.832], [8.678, 1.964, 21.838], [3.427, 0.847, 22.13], [1.831, 4.639, 19.505], [1.677, 7.213, 21.838], [4.784, 9.764, 19.548], [10.427, 6.098, 22.13], [5.179, 3.432, 23.228], [8.212, 9.661, 14.913], [9.454, 7.602, 13.649], [2.576, 5.24, 15.367], [6.049, 3.397, 15.362], [10.65, 9.168, 18.395], [7.767, 9.355, 17.581], [3.71, 7.175, 17.018], [0.691, 5.368, 10.128], [10.677, 3.965, 15.996], [6.916, 1.758, 18.185], [8.213, 1.812, 14.151], [3.834, 1.915, 16.028], [2.892, 10.608, 14.133], [1.339, 5.878, 17.642], [9.734, 7.189, 10.86], [4.03, 4.003, 13.476], [7.36, 4.93, 16.141]]}, "run_times": ["melt and quench of 2 cells with the learned potential PET-MAD, 64 runs (161 atoms): 1,936 to 6,638 s each on 4 vCPUs (AMD EPYC, Intel Xeon).", "r²SCAN relaxation, 128 runs (161 atoms): 107 to 960 s each on 16 vCPUs (AMD EPYC, Intel Xeon).", "HSE06 single point, 4 runs (161 atoms): 423 to 945 s each on 16 vCPUs (AMD EPYC, Intel Xeon)."]}